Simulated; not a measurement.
{"formula": "Cs2PdF6", "space_group": "Fm-3m", "property": "dielectric response", "method": {"name": "r²SCAN perturbation theory, at 0 K", "program": "dft", "known_error": "In our tests against measurements, in r²SCAN, electronic permittivities under 5, in transition metals' compounds, were typically 10% off (4 crystals), and static ones under 20 were 4% off (85, mostly measured at room temperature)."}, "notes": ["The indices and the reflectance, at normal incidence, hold well below the gap and above the vibrations, and the polarisability is by Clausius and Mossotti's relation.", "Tensors have x along a and y in the plane of a and b, and a Born tensor is that of the atom at its site's listed position, with a row for each direction of the field.", "The listed frequencies are harmonic, at Γ and transverse, with each degenerate set given once. Stability away from Γ wasn't calculated.", "The remaining notes are on the crystal's structure and ground state.", "In our tests on compounds of Rh, Ir, Pd, Pt or Au with oxygen or a halogen, the gap in r²SCAN was typically 30 to 50% narrower than HSE06's, which may itself be too wide."], "values": {"static_permittivity": 4.91, "electronic_permittivity": 2.28, "ionic_permittivity": 2.64, "refractive_index": 1.51, "principal_refractive_indices": [1.509, 1.509, 1.509], "birefringence": 0.0, "reflectance_below_the_gap": 0.041, "electronic_polarisability_Å3_per_formula_unit": 13.0, "static_permittivity_tensor": [[4.91, 0, 0], [0, 4.91, 0], [0, 0, 4.91]], "electronic_permittivity_tensor": [[2.28, 0, 0], [0, 2.28, 0], [0, 0, 2.28]], "born_charges_e": [{"site": "Cs", "mean": 1.31}, {"site": "Pd", "mean": 2.51}, {"site": "F", "mean": -0.85, "tensor": [[-1.36, 0, 0], [0, -0.6, 0], [0, 0, -0.6]]}], "infrared_active_frequencies_cm-1": [79, 281, 587], "permittivity_that_each_adds": [2.33, 0.09, 0.21], "other_optical_frequencies_cm-1": [63, 84, 220, 234, 534, 552], "highest_polar_longitudinal_frequency_cm-1": 615}, "structure": {"cell": {"a": 9.012}, "sites": [["Cs", "8c", 0.25, 0.25, 0.25], ["Pd", "4a", 0, 0, 0], ["F", "24e", 0.213, 0, 0]], "relaxed_in": "r²SCAN", "starting_structure": "a measured one from the Crystallography Open Database"}, "ground_state": {"method": "r²SCAN", "program": "dft", "energy_above_hull_meV_per_atom": 0, "magnetic_order": "none"}, "notes_on_the_results": {"notes": ["Of the 2.64 that the ions add to the mean permittivity, 2.33 comes from the vibration at 79 cm⁻¹ (kinetic energy 45% Cs, 28% Pd and 27% F) and 0.21 from that at 587 cm⁻¹ (68% F and 32% Pd). The polar vibrations' mean frequency, weighted by what each adds and taken over inverse squares, is 84 cm⁻¹.", "The lowest optical vibration's kinetic energy is 100% Cs, and the highest one's 68% F and 32% Pd.", "The structure's symmetry forbids piezoelectricity."]}, "run_times": {"this_property": ["r²SCAN DFPT Γ-point phonons, permittivity and Born charges with their ground state (9 atoms, 5×5×5 k-mesh, further k-points of its own for the field's response): 18 s on 16 vCPUs (AMD EPYC)."]}}